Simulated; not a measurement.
{"formula": "Ba5Sr", "space_group": "Cmmm", "property": "orbital make-up of the electronic states", "method": {"name": "r²SCAN, with Löwdin's projections of the states", "program": "our DFT code", "known_error": "In our tests on 61 crystals, our DFT code and VASP agreed within 0.05 eV on a centre and 1 point on a share nine times in ten, but another choice of orbitals often changes a share by 10 to 60% of itself, and typically moves a centre by 0.1 eV, or by 0.3 for an early metal's d and 0.7 for a metal's p."}, "notes": ["Our DFT code projects the states on free atoms' orbitals, made orthogonal by Löwdin's method, and our own script averages over energy, so counts and shares are approximate.", "A shell's centre is the mean energy of the middle 80% of its filled states, over all its element's atoms, and its marks are the means around their 10% and 90% points. Its count includes its share of the bonds, so a formally empty shell has one too.", "Energies are from the Fermi level, and states are counted down to −17 eV. A shell may have gaps between its marks, so its centre is a mean and needn't be a level. Weight in a distant band can pull a mark far out, and the centre too.", "Densities of states are of both spins, and are converged to about 5%, except beside narrow peaks and in dips. Those at the Fermi level are averaged over about 0.1 eV, so beside a steep edge they take in its tail.", "The rest of the states lies in shells that aren't named, such as most elements' outer s, or in no orbital, as between the atoms. Most metals' empty p shells aren't projected on, so their neighbours' counts and shares take in part of that weight.", "The empty d shells of Ba and Sr are projected on for the shares, and not for the counts.", "The d shells of Ba and Sr are wide enough to take in part of the neighbours' states, so their weight at the Fermi level can be too high.", "These states are calculated without spin–orbit coupling, which would split Ba 5p."], "caution": "The crystal's structure or ground state is in some doubt; see the notes after the results.", "structure": {"cell": {"a": 7.202, "b": 21.827, "c": 4.945}, "sites": [["Ba", "2a", 0, 0, 0], ["Ba", "4i", 0, 0.3373, 0], ["Ba", "4j", 0, 0.1681, 0.5], ["Sr", "2c", 0.5, 0, 0.5]], "relaxed_in": "r²SCAN", "starting_structure": "a calculated one from the Alexandria database"}, "values": {"filled_shells": {"Ba 5p": {"electrons_per_atom": 6.0, "centre_eV": -14.7, "lower_mark_eV": -14.9, "upper_mark_eV": -14.6}}, "states_at_the_fermi_level_per_eV_per_atom": 0.97, "mean_states_per_eV_per_atom_in_ranges_from_the_fermi_level": {"−1.5 to 0 eV": 1.09, "−0.3 to 0 eV": 1.35, "0 to 0.3 eV": 0.91, "0 to 1.5 eV": 2.04}, "shares_at_the_fermi_level_percent": {"Ba 5d": 74, "Sr 4d": 10, "the rest": 16}, "states_at_the_fermi_level_per_eV_per_atom_of_its_element": {"Ba 5d": 0.86, "Sr 4d": 0.59}}, "ground_state": {"method": "r²SCAN", "program": "our DFT code", "energy_above_hull_meV_per_atom": 4, "magnetic_order": "antiferromagnetic", "kind_of_order_is_decided_in_this_method": false}, "notes_on_the_results": {"notes": ["Within 1.5 eV of the Fermi level the density of states, per eV and atom and averaged over about 0.1 eV, is highest (2.95) at +1.20 eV. Within 1.5 eV of the Fermi level it is lowest (0.52) at the lower end of that range.", "The remaining notes are on the crystal's structure and ground state.", "The magnetic order is undecided, since the runs disagree on how the lowest states rank. DFT often gives a metal weak moments that the real one lacks, so this one's may not be real.", "In its magnetic order, a distortion strains the crystal by up to 0.9% and shifts atoms by up to 0.06 Å, which is averaged out in the structure that is given."]}, "run_times": {"this_property": ["Our DFT code, r²SCAN single point with density of states, with its SCF unconverged, 2 runs (24 atoms, 63 k-points, 234-point k-mesh for the density of states, spin-polarised): 24 to 27 min each on 16 vCPUs (AMD EPYC).", "Our DFT code, r²SCAN single point with density of states, 2 runs (24 atoms, 63 k-points, 234-point k-mesh for the density of states, spin-polarised): 25 to 28 min each on 32 vCPUs (AMD EPYC).", "Together these used 42 vCPU-hours.", "Of these, the runs added for the analysis of the shells (methods run: r²SCAN) used 20 vCPU-hours.", "Of these, the runs added for the analysis of the Fermi level (methods run: r²SCAN) used 22 vCPU-hours.", "A calculation may also rest on runs that weren't added for it."]}}